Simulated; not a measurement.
{"series": "recombinative desorption, as the cover of the other sites changes (reaction: H* + Br* → HBr(g); crystal: Si; face: (001)-2×1; at the two atoms of one dimer (Si–H and Ge–Br))", "what_changes": "the cover of the other sites", "about": "These values are gathered from the members' own records, and the series may have further members that aren't given here. A pair of members is compared in the methods that have both. The methods disagree on it if two put it in opposite orders, each by more than any stated margin, and it's otherwise too close to tell if one is within that margin. Signs are counted likewise. A percentage is null where the mean size is within the margin. Agreement between methods doesn't show that they're right.", "quantities": [{"quantity": "the largest rise on the whole way from the reactants to the products, any desorption included, in eV", "methods_and_checks": [{"for": ["H"], "about": "Plane-wave PAW DFT on slabs in the DFT code, with no zero-point terms. A learned potential proposed the structures, r²SCAN+rVV10 converged them, and any other method is a single point on those. This sort of step missed our check against measurements. Against 6 measured barriers to the desorption of H₂ from Si, Ge and diamond, and of HCl and HBr from Ge, with zero-point terms added and the lowest of our mechanisms for each, r²SCAN+rVV10 was off by 0.33 eV on average (15% of their mean size), and too high in 4. On the same structures the error was 0.34 eV (15%) in HSE06-D3(BJ), 0.43 eV (19%) in rev-vdW-DF2, 0.49 eV (21%) in RPBE. Of 8 differences over 0.3 eV between those cases, r²SCAN+rVV10 had the right sign in 8, and was off by 0.63 eV (39%) on average. Most of the references rest on desorption peaks with an assumed prefactor, and are uncertain by about 15%. The largest misses, on diamond, are each for one mechanism. RPBE has no dispersion term, so can put a state that dispersion binds, as it does a large adsorbed molecule, far too high. The methods' agreement is therefore also counted without it. A value “on a cluster” is a hybrid's on the slab, corrected to the named method on a cluster that is cut from it, and so isn't independent of that hybrid's."}, {"for": ["none"], "about": "Plane-wave PAW DFT on slabs in the DFT code, with no zero-point terms. A learned potential proposed the structures, r²SCAN+rVV10 converged them, and any other method is a single point on those. This sort of step missed our check against measurements. Against 6 measured barriers to the desorption of H₂ from Si, Ge and diamond, and of HCl and HBr from Ge, with zero-point terms added and the lowest of our mechanisms for each, r²SCAN+rVV10 was off by 0.33 eV on average (15% of their mean size), and too high in 4. On the same structures the error was 0.34 eV (15%) in HSE06-D3(BJ), 0.43 eV (19%) in rev-vdW-DF2, 0.49 eV (21%) in RPBE. Of 8 differences over 0.3 eV between those cases, r²SCAN+rVV10 had the right sign in 8, and was off by 0.63 eV (39%) on average. Most of the references rest on desorption peaks with an assumed prefactor, and are uncertain by about 15%. The largest misses, on diamond, are each for one mechanism. RPBE has no dispersion term, so can put a state that dispersion binds, as it does a large adsorbed molecule, far too high. The methods' agreement is therefore also counted without it."}], "members": [{"member": "H", "note": "Its own record lists a doubt.", "r²SCAN+rVV10": 2.7, "CCSD(T) on a cluster": 2.71, "HSE06-D3(BJ)": 2.71, "rev-vdW-DF2": 2.41, "RPBE": 2.24, "ωB97M-V": 2.78}, {"member": "none", "note": "No saddle was found. Its own record lists a doubt.", "r²SCAN+rVV10": 2.5, "HSE06-D3(BJ)": 2.49, "rev-vdW-DF2": 2.21, "RPBE": 1.84}], "agreement": {"margin": 0.03, "all methods but CCSD(T) on a cluster and RPBE": {"on_each_member's_sign": {"agree": 2, "disagree": 0}, "on_each_pair's_order": {"agree": 1, "disagree": 0}}, "all methods": {"on_each_member's_sign": {"agree": 2, "disagree": 0}, "on_each_pair's_order": {"agree": 1, "disagree": 0}}, "HSE06-D3(BJ) against r²SCAN+rVV10": {"on_each_member's_sign": {"agree": 2, "disagree": 0}, "on_each_pair's_order": {"agree": 1, "disagree": 0}, "mean_difference": 0.0, "mean_absolute_difference_as_percent_of_the_mean_size": 0.4, "mean_absolute_difference_in_changes_between_members_as_percent_of_their_mean_size": 10.0}, "rev-vdW-DF2 against r²SCAN+rVV10": {"on_each_member's_sign": {"agree": 2, "disagree": 0}, "on_each_pair's_order": {"agree": 1, "disagree": 0}, "mean_difference": -0.29, "mean_absolute_difference_as_percent_of_the_mean_size": 11.2, "mean_absolute_difference_in_changes_between_members_as_percent_of_their_mean_size": 0.0}, "RPBE against r²SCAN+rVV10": {"on_each_member's_sign": {"agree": 2, "disagree": 0}, "on_each_pair's_order": {"agree": 1, "disagree": 0}, "mean_difference": -0.56, "mean_absolute_difference_as_percent_of_the_mean_size": 21.5, "mean_absolute_difference_in_changes_between_members_as_percent_of_their_mean_size": 100.0}}}, {"quantity": "the reaction energy, in eV", "methods_and_checks": [{"for": ["H"], "about": "Plane-wave PAW DFT on slabs in the DFT code, with no zero-point terms. A learned potential proposed the structures, r²SCAN+rVV10 converged them, and any other method is a single point on those. This sort of step missed our check against measurements. Against 6 measured barriers to the desorption of H₂ from Si, Ge and diamond, and of HCl and HBr from Ge, with zero-point terms added and the lowest of our mechanisms for each, r²SCAN+rVV10 was off by 0.33 eV on average (15% of their mean size), and too high in 4. On the same structures the error was 0.34 eV (15%) in HSE06-D3(BJ), 0.43 eV (19%) in rev-vdW-DF2, 0.49 eV (21%) in RPBE. Of 8 differences over 0.3 eV between those cases, r²SCAN+rVV10 had the right sign in 8, and was off by 0.63 eV (39%) on average. Most of the references rest on desorption peaks with an assumed prefactor, and are uncertain by about 15%. The largest misses, on diamond, are each for one mechanism. RPBE has no dispersion term, so can put a state that dispersion binds, as it does a large adsorbed molecule, far too high. The methods' agreement is therefore also counted without it. A value “on a cluster” is a hybrid's on the slab, corrected to the named method on a cluster that is cut from it, and so isn't independent of that hybrid's."}, {"for": ["none"], "about": "Plane-wave PAW DFT on slabs in the DFT code, with no zero-point terms. A learned potential proposed the structures, r²SCAN+rVV10 converged them, and any other method is a single point on those. This sort of step missed our check against measurements. Against 6 measured barriers to the desorption of H₂ from Si, Ge and diamond, and of HCl and HBr from Ge, with zero-point terms added and the lowest of our mechanisms for each, r²SCAN+rVV10 was off by 0.33 eV on average (15% of their mean size), and too high in 4. On the same structures the error was 0.34 eV (15%) in HSE06-D3(BJ), 0.43 eV (19%) in rev-vdW-DF2, 0.49 eV (21%) in RPBE. Of 8 differences over 0.3 eV between those cases, r²SCAN+rVV10 had the right sign in 8, and was off by 0.63 eV (39%) on average. Most of the references rest on desorption peaks with an assumed prefactor, and are uncertain by about 15%. The largest misses, on diamond, are each for one mechanism. RPBE has no dispersion term, so can put a state that dispersion binds, as it does a large adsorbed molecule, far too high. The methods' agreement is therefore also counted without it."}], "members": [{"member": "H", "note": "Its own record lists a doubt.", "r²SCAN+rVV10": 2.7, "CCSD(T) on a cluster": 2.71, "HSE06-D3(BJ)": 2.71, "rev-vdW-DF2": 2.41, "RPBE": 2.06, "ωB97M-V": 2.78}, {"member": "none", "note": "Its own record lists a doubt.", "r²SCAN+rVV10": 2.5, "HSE06-D3(BJ)": 2.49, "rev-vdW-DF2": 2.21, "RPBE": 1.84}], "agreement": {"margin": 0.03, "all methods but CCSD(T) on a cluster and RPBE": {"on_each_member's_sign": {"agree": 2, "disagree": 0}, "on_each_pair's_order": {"agree": 1, "disagree": 0}}, "all methods": {"on_each_member's_sign": {"agree": 2, "disagree": 0}, "on_each_pair's_order": {"agree": 1, "disagree": 0}}, "HSE06-D3(BJ) against r²SCAN+rVV10": {"on_each_member's_sign": {"agree": 2, "disagree": 0}, "on_each_pair's_order": {"agree": 1, "disagree": 0}, "mean_difference": 0.0, "mean_absolute_difference_as_percent_of_the_mean_size": 0.4, "mean_absolute_difference_in_changes_between_members_as_percent_of_their_mean_size": 10.0}, "rev-vdW-DF2 against r²SCAN+rVV10": {"on_each_member's_sign": {"agree": 2, "disagree": 0}, "on_each_pair's_order": {"agree": 1, "disagree": 0}, "mean_difference": -0.29, "mean_absolute_difference_as_percent_of_the_mean_size": 11.2, "mean_absolute_difference_in_changes_between_members_as_percent_of_their_mean_size": 0.0}, "RPBE against r²SCAN+rVV10": {"on_each_member's_sign": {"agree": 2, "disagree": 0}, "on_each_pair's_order": {"agree": 1, "disagree": 0}, "mean_difference": -0.65, "mean_absolute_difference_as_percent_of_the_mean_size": 25.0, "mean_absolute_difference_in_changes_between_members_as_percent_of_their_mean_size": 10.0}}}]}